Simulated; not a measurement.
{"formula": "MgCd4Te5", "space_group": "I-4m2", "property": "point defect", "of": {"defect": "Cd vacancy", "site": ["Cd", "4e", 0, 0, 0.1997]}, "method": {"name": "r²SCAN+rVV10 supercell at one k-point, searched from several starting structures in PBEsol, corrected for its size, and set against HSE06's band edges", "program": "VASP 6.6.1, with our DFT code for the band edges and the permittivity, and pydefect 0.10.1 for the correction", "known_error": "This sort of defect wasn't checked systematically, but donors' levels deeper than 0.1 eV were 0.4 eV from measured ones on average, and anion vacancies' 0.6 eV, and localised holes were up to 0.8 eV too deep; formation energies were 0.5 eV off for Schottky and Frenkel pairs, nearly all in halides, and a like calculation of neutral oxygen vacancies was 0.8 eV off."}, "notes": ["Charges from +4 to −2 were calculated, in a supercell of 50 atoms whose images lie 10.3 Å apart. There, at one mean-value k-point, away from Γ, VASP relaxed 36 defect structures with PBEsol, and then, with r²SCAN+rVV10, the best at each charge that the defect held. A relaxation stops, often at its first step in the second functional, once it is predicted to gain under 4 meV more in the first or 8 meV in the second, and that gain is counted. One that runs out of steps may have up to 50 meV left. The size correction (after Kumagai and Oba) uses a static permittivity of 9.6 to 9.7 by axis. Of two sites it is on the one that is lowest at a charge of −2, by 0.10 eV in PBEsol. Its other charges were started only there, and on another site its levels may differ.", "The remaining notes are on the crystal's structure and ground state.", "The gap in r²SCAN+rVV10 is typically 20 to 30% too narrow, by our tests.", "With spin–orbit coupling a gap in r²SCAN+rVV10 is usually too narrow, so it needn't be nearer the real one than the gap without."], "caution": "Some of these results are doubtful; see the notes after them.", "values": {"host_band_gap_eV": 1.86, "stable_charges": [2, 0, -1, -2], "further_charges_may_be_stable": true, "transition_levels": [{"charges": "+2/0", "above_valence_band_eV": 0.2, "below_conduction_band_eV": 1.66}, {"charges": "0/-1", "above_valence_band_eV": null, "below_conduction_band_eV": null}, {"charges": "-1/-2", "above_valence_band_eV": 0.7, "below_conduction_band_eV": 1.16, "kind": "hole localised at the defect"}], "formation_energy_with_fermi_level_at_valence_band_top_eV": {"+2": 1.66, "0": 2.06, "-1": 2.36, "-2": 3.06}, "formation_energy_with_fermi_level_in_mid_gap_eV": 1.2, "growth_for_these_energies": {"favours_the_defect": "most", "chemical_potentials_from_elements_at_0_K_eV": {"Cd": -0.94}, "in_equilibrium_with": ["solid CdTe from the Materials Project", "solid MgTe from the Materials Project", "solid MgTe₂ from the Materials Project"]}, "opposite_growth": {"chemical_potentials_from_elements_at_0_K_eV": {"Cd": 0.0}, "in_equilibrium_with": ["elemental Cd"], "adds_to_formation_energy_eV": 0.94}, "unpaired_electrons": {"+2": 0, "0": 0, "-1": 1, "-2": 0}, "capture_of_a_carrier": {"charge_before": -1, "captures": "electron", "zero_phonon_line_eV": 1.16, "relaxation_energy_eV": 0.34, "mean_phonon_energy_meV": 10, "huang_rhys_factor": 32.7, "classical_barrier_to_nonradiative_capture_eV": 0.48, "emission_peak_if_radiative_eV": 0.81, "emission_width_at_300_K_eV": 0.32}}, "structure": {"cell": {"a": 4.602, "c": 32.477}, "sites": [["Mg", "2a", 0, 0, 0], ["Cd", "4e", 0, 0, 0.1997], ["Cd", "4e", 0, 0, 0.4009], ["Te", "2c", 0, 0.5, 0.25], ["Te", "4f", 0, 0.5, 0.0484], ["Te", "4f", 0, 0.5, 0.6494]], "relaxed_in": "r²SCAN+rVV10", "starting_structure": "a calculated one, made by putting other elements into a structure from the Materials Project or the Crystallography Open Database and relaxing it with the learned potential PET-OMat"}, "ground_state": {"method": "r²SCAN+rVV10", "program": "our DFT code", "energy_above_hull_meV_per_atom": 1, "magnetic_order": "none"}, "notes_on_the_results": {"notes": ["Aligned by the mean electrostatic potential, HSE06's valence-band top lies 0.23 eV below r²SCAN+rVV10's, and its conduction-band bottom 0.16 eV above r²SCAN+rVV10's, whose gap is 1.47 eV with the supercell's settings. These values leave out spin–orbit coupling, which narrows the ground state's gap by 0.25 eV. Unless it is said below, a deep level stays put while those edges move, so its depth changes by that edge's shift.", "The level (+2/0) takes more than one electron at once, and there the charge +1 lies at most 0.20 eV higher (which is what a free hole adds to the charge of 0), so the size of any negative U isn't known. The level (0/−1) isn't settled, since if the localised hole comes out too deep, it comes out too near the valence band. The crossing (0/−2) doesn't depend on that, and lies 0.50 eV above the valence-band top. At the level (−1/−2) the hole is localised on a single Te (one with 3 Cd neighbours). Its energy is taken from the orbital that it empties, in the distorted cell with that orbital filled, since r²SCAN would spread it out, and moves with the valence-band top from r²SCAN to HSE06.", "At a charge of −2, its 4 nearest Te (at first 2.82 Å away) move about 0.3 Å inwards. At a charge of 0, its 4 nearest Te (at first 2.82 Å away) move by 0.3 to 0.7 Å inwards, and two Te have formed a bond of 2.83 Å. At a charge of +2, one Te atom nearby moves 2.3 Å towards the site, and then has 2 Te at 2.79 Å. At a charge of −1 the defect has the localised hole. 57% of its orbital is on one Te, with 6% on another Te, 4.5 Å away. The first Te's 3 bonds to Cd, of 2.78 Å, lengthen by 0.08 Å. The Te moves 0.42 Å relative to those neighbours.", "These energies put the crystal 1 meV per atom above its competing phases of other formulas, which is within the functional's error, so it is taken as level with them, which narrows the chemical potentials' range or fixes them.", "At a charge of −1 the defect can capture an electron from the conduction-band bottom, which frees 1.16 eV. The atoms then move, by 7.1 amu^½ Å in mass-weighted distance, and give 0.34 eV to phonons, so the emission peaks at 0.81 eV. Of that relaxation, 0.07 eV is the correction for the cell's size, mostly for the ions' polarisation beyond it. The motion and its forces are only those within the cell. By the forces that set off that motion, the phonons' mean energy is 10 meV, and so the Huang–Rhys factor is 33. That makes the band 0.14 eV wide at half its height in the cold, and 0.32 eV at 300 K. The two states' parabolas cross 0.48 eV up, which is the classical barrier to capture without light. Any error in HSE06's gap passes into these energies. Stiff modes rule the phonons' mean energy, so the Huang–Rhys factor is a lower bound. In our tests in GaN, this method's emission peaks were 0.15 to 0.9 eV too low.", "At a charge of 0 or above, the vacancy's holes can bond the anions around it in many ways. So further starting structures brought those anions together, or moved one towards the empty site. The most promising new structures, if any, were also relaxed in r²SCAN+rVV10, and count where it finds them clearly lower. A still lower one isn't ruled out. That near the valence-band top, and at so high a charge, (+2/0) may not lie in the gap at all, given the error of the correction for the cell's size.", "These numbers aren't settled, and are only for information. Counted from the valence-band top, the runs put the level (0/−1) at 0.29 eV.", "With the Fermi level less than 0.33 eV below the conduction-band bottom its energy is below zero, so it would form until it had pushed the Fermi level back.", "The level (+2/0) lies inside r²SCAN's own valence band, and would leave the gap if it moved with that edge to HSE06's. The charge −1 is stable by only 0.20 eV, which is within this method's error, so it may not be stable at all. Only the nearest neighbours are listed, so longer bonds may be left out."]}, "run_times": {"this_property": ["Our DFT code, r²SCAN single point, 2 runs (10 atoms): 7 s (25 k-points) and 15 s (128 k-points) on 4 vCPUs (Intel Xeon Platinum 8488C).", "Our DFT code, r²SCAN single point with band energies, 3 runs (10 atoms): from 10 s (25 k-points, bands at 3 k-points) to 24 s (25 k-points, bands at 49 k-points) on 4 vCPUs, summing to 45 s.", "Our DFT code, HSE06 single point (10 atoms, 25 k-points): 37 s on 16 vCPUs (AMD EPYC).", "Our DFT code, r²SCAN DFPT Γ-point phonons, permittivity and Born charges with their ground state (10 atoms, 49 k-points, 200-point k-mesh for the density and further k-points of its own for the field's response): 3.2 min on 4 vCPUs (AMD EPYC 9R45).", "pydefect, finite-size charge corrections, 41 runs: 2 to 5 s each on 4 vCPUs, summing to 1.8 min.", "Its runs, timed or not, include those on the perfect crystal, and any on an element, but not those behind its hull of competing phases."]}}